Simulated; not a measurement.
{"formula": "Sc2GeSe4", "space_group": "Fd-3m", "property": "spin–orbit splittings at the band edges", "method": {"name": "r²SCAN with spin–orbit coupling", "program": "dft", "known_error": "In our tests on 11 semiconductors with no atom heavier than tellurium, r²SCAN's split-off energies were typically 5% under the measured ones (in Carrier and Wei, arXiv:cond-mat/0403409), while its gaps are usually too narrow, and its spin splittings have had only one test against measurement (Sakano et al., arXiv:1205.3005)."}, "notes": ["The bands, and so the gap, were made self-consistent with spin–orbit coupling, with no atom moved.", "The crystal has an inversion, which with time reversal keeps every level twofold, so no band's spins are split."], "caution": "The crystal's structure or ground state is in some doubt; see the notes after the results.", "values": {"r²SCAN_gap_without_the_coupling_eV": 0.82, "r²SCAN_gap_with_the_coupling_eV": 0.79, "valence_top_at": "W", "conduction_bottom_at": "Γ", "valence_spin_splitting_meV": 0, "valence_spin_splitting_coefficient_α_eV_Å": 0, "conduction_spin_splitting_meV": 0, "conduction_spin_splitting_coefficient_α_eV_Å": 0}, "structure": {"origin_choice": 2, "cell": {"a": 11.253}, "sites": [["Sc", "16c", 0, 0, 0], ["Ge", "8b", 0.375, 0.375, 0.375], ["Se", "32e", 0.2402, 0.2402, 0.2402]], "relaxed_in": "r²SCAN+rVV10", "starting_structure": "a calculated one from the Open Quantum Materials Database"}, "ground_state": {"method": "r²SCAN+rVV10", "program": "dft", "energy_above_hull_meV_per_atom": 88, "magnetic_order": "none"}, "notes_on_the_results": {"notes": ["Without the coupling, neither edge is a threefold level that lies clear of the other bands, so no split-off energy is given.", "The remaining notes are on the crystal's structure and ground state.", "Another structure of this formula, one built by analogy in space group Pnma, lies 16 meV per atom below the crystal.", "At its size, the gap in r²SCAN+rVV10 is typically 20 to 40% too narrow, by our tests, and can be under half the real one."]}, "run_times": {"this_property": ["r²SCAN single point, 2 runs (14 atoms): 8 s (3×3×3 k-mesh) and 10 s (5×5×5 k-mesh) on 4 vCPUs (AMD EPYC).", "r²SCAN single point with band energies, 3 runs (14 atoms, 4×4×4 k-mesh): from 12 s (bands at 15 k-points) to 16 s (bands at 33 k-points) on 4 vCPUs (AMD EPYC), summing to 42 s.", "r²SCAN+SOC single point with band energies (14 atoms, 4×4×4 k-mesh, with a search for the band edges over many further k-points): 16 s on 16 vCPUs (AMD EPYC).", "Together these used 8.3 vCPU-minutes."]}}